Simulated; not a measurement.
{"formula": "Yb2Ti2O7", "space_group": "Fd-3m", "property": "relaxed structure and ground state", "method": {"name": "r²SCAN", "program": "dft", "spin_orbit_shift_from": {"band gap": "r²SCAN+SOC", "formation energy": "r²SCAN+SOC"}, "in_general": "The crystal is relaxed with density functional theory in a plane-wave PAW code, using r²SCAN, a meta-GGA functional, with spin. DFT starts from a learned potential's guess (PET-MAD or PET-OMat) where that lies near the starting structure, and from the starting structure too where the guess goes far. A few collinear magnetic orders are tried wherever a moment survives, and the relaxation keeps the starting symmetry unless such an order lowers it. All this is at 0 K, for perfectly ordered crystals, without zero-point energy, spin–orbit coupling, a Hubbard U or long-range dispersion forces.", "caveats": ["r²SCAN binds trivalent Yb too weakly, by about 0.6 eV for each Yb atom beyond its usual error, and divalent YbCl₂ by 0.4, in our tests against measurement. It also puts Yb's filled 4f levels too high, which narrows the gap of a compound of divalent Yb or closes it."]}, "notes": ["r²SCAN binds trivalent Yb too weakly, by about 0.6 eV for each Yb atom beyond its usual error, and divalent YbCl₂ by 0.4, in our tests against measurement. It also puts Yb's filled 4f levels too high, which narrows the gap of a compound of divalent Yb or closes it."], "caution": "Some of these results are doubtful; see the notes after them.", "values": {"volume_Å3_per_atom": 11.42, "density_g_per_cm3": 7.32, "formation_energy_eV_per_atom": -3.444, "cohesive_energy_eV_per_atom": 6.47, "band_gap_eV": 0.67, "least_direct_gap_eV": 0.67, "formation_energy_with_spin_orbit_eV_per_atom": -3.463, "band_gap_with_spin_orbit_eV": 0.57, "magnetic_order": "ferromagnetic", "net_spin_moment_μB_per_formula_unit": 2.0, "largest_atomic_spin_moment_μB": 0.9}, "structure": {"origin_choice": 2, "cell": {"a": 10.016}, "sites": [["Yb", "16c", 0, 0, 0], ["Ti", "16d", 0.5, 0.5, 0.5], ["O", "8a", 0.125, 0.125, 0.125], ["O", "48f", 0.4185, 0.125, 0.125]], "relaxed_in": "r²SCAN", "starting_structure": "a measured one from the Crystallography Open Database", "before_relaxation": {"space_group": "Fd-3m", "origin_choice": 2, "cell": {"a": 10.034}, "sites": [["Yb", "16c", 0, 0, 0], ["Ti", "16d", 0.5, 0.5, 0.5], ["O", "8a", 0.125, 0.125, 0.125], ["O", "48f", 0.419, 0.125, 0.125]]}}, "measured": ["Measured at 293 K: a = 10.034 Å (Uno et al., Journal of the Ceramic Society of Japan 126, 341, 2018; COD 1549366). The relaxed volume is 0.5% smaller. In the measured cell, the relaxed fractional coordinates put every atom within 0.01 Å of its measured place."], "notes_on_the_results": {"notes": ["Relaxed Yb₂Ti₂O₇: space group Fd-3m, 22 atoms in the primitive cell, 11.42 Å³ per atom, 7.32 g/cm³", "Neighbours: Yb has 8 O (2 at 2.17 and 6 at 2.45 Å, the nearest two 180° apart). Ti has 6 O at 1.95 Å [TiO₆ octahedron, angles 83 to 97°]. O1 has 4 Yb at 2.17 Å. O2 has 2 Ti at 1.95 Å (130° apart) and 2 Yb at 2.45 Å. The shortest Yb–Yb distance is 3.54 Å, Yb–Ti 3.54 Å and Ti–Ti 3.54 Å.", "Formation energy: −3.444 eV per atom, from fcc Yb (space group Fm-3m), ω-Ti (space group P6/mmm, lower in r²SCAN than its usual form) and O₂ molecules.", "Magnetism: undecided, since the lowest states are too close to rank with confidence. One has opposed spins and no net moment, and the results here are for another, which is ferromagnetic, with a net moment of 2.00 μB per formula unit (μ₀M = 0.186 T). The moments within atomic spheres, whose radii are about 0.4 of each atom's shortest bond and so grow with it, are Yb 0.90, O1 0.06 μB.", "This is the lowest state found from six collinear starts. On the structure relaxed from parallel spins, rougher runs with fewer k-points give the states these energies in meV per Yb, by the share of Yb–Yb pairs that are opposed: parallel, 0; 1/3 at 3.54 Å and 2/3 at 6.13 Å, +0.7; half at 3.54 Å and half at 6.13 Å, +1.0; 2/3 at 3.54 Å and 1/3 at 6.13 Å, +1.3. With the full k-points, and relaxed only where that promised a gain, the best other state lies 0.7 meV per Yb higher. The gap depends on the order: in r²SCAN and on the same k-points, the other state, with opposed spins and no net moment, has a gap that is 0.08 eV wider. In the rougher runs, an opposed order at +1.3 meV per Yb has a gap in r²SCAN that is 0.14 eV wider than parallel spins'. The list leaves out further states, from +1.4 up.", "Band gap (r²SCAN): 0.67 eV, direct, at Γ. Both edges belong to the minority spin.", "Band gap in r²SCAN, with spin–orbit coupling: 0.57 eV, against 0.67 eV without it.", "Spin moments in μB with the coupling (and without it, on the same k-mesh), started from the ground state's own along c: Yb 0.83 (0.90), net 1.84 (2.00) per formula unit. Orbital moments aren't counted.", "In r²SCAN the coupling lowers the formation energy by 0.019 eV per atom, to −3.463."]}, "run_times": {"this_calculation": ["r²SCAN single point, 7 runs (22 atoms): from 7 s (4×4×4 k-mesh, light settings) to 67 s (6×6×6 k-mesh, spin-polarised) on 4 vCPUs (AMD EPYC), summing to 3.7 min.", "r²SCAN single point, 4 runs (spin-polarised): from 28 s (44 atoms, 32 k-points, light settings) to 3.5 min (44 atoms, 108 k-points) on 16 vCPUs (AMD EPYC), summing to 5.0 min.", "r²SCAN relaxation (22 atoms, 4×4×4 k-mesh, spin-polarised, 6 steps): 52 s on 16 vCPUs (Intel Xeon).", "r²SCAN single point with band energies, 2 runs (22 atoms, 6×6×6 k-mesh, spin-polarised): 15 s (bands at 2 k-points) and 22 s (bands at 32 k-points) on 16 vCPUs (AMD EPYC).", "r²SCAN+SOC single point with band energies, 2 runs (22 atoms, 4×4×4 k-mesh): 3.5 min (with a search for the band edges over many further k-points) and 4.1 min (bands at 8 k-points) on 16 vCPUs.", "Together these used 4.0 vCPU-hours."]}}